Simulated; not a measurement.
{"formula": "Ni0.125Mg0.875TiO3", "space_group": "R-3", "property": "random alloy", "of": {"alloy": "Ni1-xMgxTiO3", "x": 0.875}, "method": {"name": "r²SCAN+U (U = 2.4 eV on Ni and 1.4 eV on Ti) on a special quasirandom cell of 80 atoms, at 0 K and without the entropy of mixing; the gap is HSE06's without spin–orbit coupling, from that cell's highest filled level to its lowest empty one", "program": "The DFT code, and icet 4.0 for the arrangement", "known_error": "In our tests on 44 magnetic insulators of 3d metals, HSE06 missed the measured gap, mostly an edge of absorption, by 0.7 eV on average, and was usually too wide."}, "notes": ["The gap is that of one small arrangement, whose outermost levels may lie on a few atoms, so it can differ in a larger cell.", "In our tests two codes' mixing energies differed by up to 1.3 meV per atom, which here would be 0.06 eV in the interaction parameter.", "r²SCAN+U can choose the wrong magnetic order for an end member, or give one to a crystal that really has none.", "The cell holds only 2 Ni atoms, so it is a rough stand-in for a random alloy.", "The distances are means over each shared site's 6 nearest atoms.", "The formation energy is relative to hcp Mg, Ni's fitted energy, Ti's fitted energy and O₂'s fitted energy.", "Our list of phases has no other structure of this formula, so none was compared."], "structure": {"cell": {"a": 5.057, "c": 13.873}, "sites": [[{"Ni": 0.125, "Mg": 0.875}, "6c", 0, 0, 0.1458], ["Ti", "6c", 0, 0, 0.3555], ["O", "18f", 0.0196, 0.7048, 0.2534]], "relaxed_in": "r²SCAN+U", "starting_structure": "one between the relaxed NiTiO3 and MgTiO3, both begun in the structure of NiTiO3, which is a measured one from the Crystallography Open Database"}, "values": {"band_gap_eV": 4.75, "mixing_energy_meV_per_atom": -0.6, "interaction_parameter_eV_per_shared_site": -0.027, "formation_energy_eV_per_atom": -3.155, "net_spin_moment_μB_per_atom": 0.0, "mean_sizes_of_spin_moments_in_atomic_spheres_μB": {"Ni": 1.69}, "density_g_per_cm3": 4.04, "volume_Å3_per_atom": 10.24, "volume_above_vegards_law_percent": 0.0, "mean_nearest_neighbour_distances_Å": {"Ni–O": 2.09, "Mg–O": 2.1}}, "ground_state": {"method": "r²SCAN+U", "program": "dft", "energy_above_hull_meV_per_atom": 0}, "notes_on_the_results": {"notes": ["The cell's spins were started in the antiferromagnetic order that was found for NiTiO3. No other start was tried, so a lower state may exist, and a real alloy's spins may be disordered. The mixing energy is taken from each end member's own lowest state, which for MgTiO3 has no moments.", "The search for the arrangement kept half of the Mg atoms on the sites of each direction of spin, as a random alloy has them on average.", "The structure is the supercell's average, in NiTiO3's symmetry, and the atoms lie up to 0.05 Å from its sites. A learned potential took the relaxation's first steps, and DFT finished it."]}, "run_times": {"this_property": ["r²SCAN+U single point, 10 runs: from 5 s (10 atoms, 98 k-points, spin-polarised) to 11 s (10 atoms, 432 k-points) on 4 vCPUs, summing to 86 s.", "r²SCAN+U single point, 8 runs (spin-polarised): from 6 s (20 atoms, 64 k-points, light settings) to 8.7 min (80 atoms, 48 k-points) on 16 vCPUs, summing to 9.6 min.", "r²SCAN+U relaxation, 2 runs (10 atoms, 98 k-points): 9 s (6 steps) and 17 s (spin-polarised, 7 steps) on 4 vCPUs.", "r²SCAN+U relaxation (80 atoms, 3×3×3 k-mesh, spin-polarised, 5 steps): 3.5 min on 16 vCPUs (Intel Xeon).", "r²SCAN+U single point with band energies, 3 runs (spin-polarised): from 12 s (20 atoms, 256 k-points, bands at 46 k-points) to 14 min (80 atoms, 48 k-points, bands at 36 k-points) on 16 vCPUs, summing to 23 min.", "r²SCAN+U single point with band energies, 2 runs (20 atoms, 256 k-points, spin-polarised): 3 s (bands at 31 k-points) and 3 s (bands at 30 k-points) on one H100 GPU.", "r²SCAN+U single point with band energies, 3 runs (10 atoms, 432 k-points): from 11 s (bands at 30 k-points) to 14 s (bands at 62 k-points) on 4 vCPUs (AMD EPYC), summing to 39 s.", "The learned potential PET-MAD, first guess at the structure, which DFT may not use (10 atoms): 17 s on 4 vCPUs (AMD EPYC).", "The learned potential PET-OMat, relaxations of the shaken end members, with the choice of their supercell (80 atoms): 30 s on 4 vCPUs (Intel Xeon).", "icet and the learned potential PET-OMat, search for a special quasirandom structure, and its relaxation to start DFT from, 2 runs (80 atoms): 33 to 34 s each on 4 vCPUs.", "HSE06 single point with band energies (80 atoms, 8 k-points, bands at 1 k-point, spin-polarised): 2.9 min on 32 vCPUs (Intel Xeon).", "Together these used 11 vCPU-hours and 6 s of an H100.", "Its runs, timed or not, include those on its pure end members."]}}